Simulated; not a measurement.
{"formula": "C21H30AuF6Sb", "space_group": "R3", "property": "Mössbauer parameters", "of": {"nucleus": "197Au"}, "method": {"name": "r²SCAN+rVV10", "program": "dft", "known_error": "Those of linear gold(I) were 11 to 38% too small, and those of square-planar gold(III) up to 1.9 mm/s off, most of all where the measured one is near zero."}, "notes": ["Spin–orbit coupling is left out, which can move the gradients at and beside Au and Sb. In our tests it moved some heavy elements' by next to nothing, and Bi's in Bi₂Se₃ by over half.", "The remaining notes are on the crystal's structure and ground state.", "In a crystal of molecules, the gap in r²SCAN+rVV10 was typically 35 to 45% narrower than by G₀W₀ in our tests."], "structure": {"cell": {"a": 11.195, "c": 13.981}, "sites": [["Au", "3a", 0, 0, 0.0028], ["C", "9b", -0.0014, 0.2483, 0.5828], ["C", "9b", 0.0793, 0.4072, 0.5676], ["C", "9b", 0.0996, 0.8855, 0.602], ["C", "9b", 0.1088, 0.7509, 0.5955], ["C", "9b", 0.1349, 0.4618, 0.6664], ["C", "9b", 0.1922, 0.7589, 0.6827], ["C", "9b", 0.2075, 0.4234, 0.5152], ["Sb", "3a", 0, 0, 0.2925], ["H", "9b", 0.01, 0.6866, 0.9201], ["H", "9b", 0.0199, 0.4481, 0.5334], ["H", "9b", 0.0302, 0.8836, 0.5465], ["H", "9b", 0.0648, 0.2616, 0.0552], ["H", "9b", 0.0596, 0.8952, 0.6711], ["H", "9b", 0.1146, 0.3722, 0.3075], ["H", "9b", 0.1356, 0.4107, 0.1847], ["H", "9b", 0.1362, 0.0884, 0.8338], ["H", "9b", 0.1466, 0.7246, 0.7529], ["H", "9b", 0.1811, 0.3633, 0.4492], ["F", "9b", 0.0625, 0.9049, 0.2132], ["F", "9b", 0.1593, 0.066, 0.3701]], "relaxed_in": "r²SCAN+rVV10", "starting_structure": "a measured one from the Crystallography Open Database"}, "values": {"sites": {"Au": {"isomer_shift_mm_per_s": null, "quadrupole_splitting_mm_per_s": 5.39, "Vzz_1e21_V_per_m2": 50.8, "asymmetry": 0, "Vzz_axis": "along c"}}}, "ground_state": {"method": "r²SCAN+rVV10", "program": "dft", "energy_above_hull_meV_per_atom": 124, "magnetic_order": "none"}, "notes_on_the_results": {"notes": ["The parameters are for atoms at rest. Velocities are for the γ ray of 77.3 keV. The splitting has the sign of eQVzz, for the ground level's tabulated quadrupole moment Q of +547 mb (Stone, IAEA, INDC(NDS)-0833, 2021).", "At Au the isomer shift comes out as +1.06 mm/s.", "By Löwdin's projections in the DFT code, Au's d orbitals hold 9.44 electrons, and dxy + dx²−y² − (dxz + dyz)/2 − dz² is −0.34, with z along the axis of Vzz. These counts move charge from anions to cations, so they compare only between sites with like neighbours, and to about 0.03 electron. A positive imbalance makes Vzz more positive, but uneven p orbitals, which aren't counted, often outweigh it.", "The isomer shift is against a source in Pt, from the density at the nucleus by a straight line that is fitted to the measured shifts of 12 sites. It misses those by nearly a fifth of their range, so the shift isn't given as a value."]}, "run_times": {"this_property": ["r²SCAN+rVV10 single point with electric field gradients (59 atoms, 81 k-points): 47 s on 4 vCPUs (Intel Xeon).", "r²SCAN+rVV10 single point (59 atoms, 81 k-points): 39 s on 16 vCPUs (Intel Xeon).", "Together these used 14 vCPU-minutes."]}}